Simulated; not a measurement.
{"formula": "AgAu5Ga2", "space_group": "Immm", "property": "orbital make-up of the electronic states", "method": {"name": "r²SCAN, with Löwdin's projections of the states", "program": "our DFT code", "known_error": "In our tests on 61 crystals, our DFT code and VASP agreed within 0.05 eV on a centre and 1 point on a share nine times in ten, but another choice of orbitals often changes a share by 10 to 60% of itself, and typically moves a centre by 0.1 eV, or by 0.3 for an early metal's d and 0.7 for a metal's p."}, "notes": ["Our DFT code projects the states on free atoms' orbitals, made orthogonal by Löwdin's method, and our own script averages over energy, so counts and shares are approximate.", "A shell's centre is the mean energy of the middle 80% of its filled states, over all its element's atoms, and its marks are the means around their 10% and 90% points. Its count includes its share of the bonds, so a formally empty shell has one too.", "Energies are from the Fermi level, and states are counted down to −12 eV, or −17 for Ga 4s and Ga 4p. A shell may have gaps between its marks, so its centre is a mean and needn't be a level. Weight in a distant band can pull a mark far out, and the centre too.", "Densities of states are of both spins, and are converged to about 5%, except beside narrow peaks and in dips. Those at the Fermi level are averaged over about 0.1 eV, so beside a steep edge they take in its tail.", "The rest of the states lies in shells that aren't named, such as most elements' outer s, or in no orbital, as between the atoms. Most metals' empty p shells aren't projected on, so their neighbours' counts and shares take in part of that weight.", "These states are calculated without spin–orbit coupling, which would split Au 5d."], "values": {"filled_shells": {"Ag 4d": {"electrons_per_atom": 9.9, "centre_eV": -4.54, "lower_mark_eV": -6.0, "upper_mark_eV": -3.3}, "Au 5d": {"electrons_per_atom": 9.7, "centre_eV": -4.82, "lower_mark_eV": -6.6, "upper_mark_eV": -3.0}, "Ga 4s": {"electrons_per_atom": 1.4, "centre_eV": -6.66, "lower_mark_eV": -9.9, "upper_mark_eV": -1.3}, "Ga 4p": {"electrons_per_atom": 2.4, "centre_eV": -4.29, "lower_mark_eV": -8.0, "upper_mark_eV": -0.6}}, "states_at_the_fermi_level_per_eV_per_atom": 0.31, "mean_states_per_eV_per_atom_in_ranges_from_the_fermi_level": {"−1.5 to 0 eV": 0.29, "−0.3 to 0 eV": 0.29, "0 to 0.3 eV": 0.27, "0 to 1.5 eV": 0.28}, "shares_at_the_fermi_level_percent": {"Ga 4p": 38, "Au 5d": 20, "Ga 4s": 10, "Ag 4d": 2, "the rest": 30}, "states_at_the_fermi_level_per_eV_per_atom_of_its_element": {"Ag 4d": 0.059, "Au 5d": 0.1, "Ga 4s": 0.12, "Ga 4p": 0.46}}, "structure": {"cell": {"a": 3.082, "b": 8.322, "c": 10.874}, "sites": [["Ag", "2a", 0, 0, 0], ["Au", "2d", 0.5, 0, 0.5], ["Au", "8l", 0, 0.2459, 0.3695], ["Ga", "4j", 0.5, 0, 0.259]], "relaxed_in": "r²SCAN", "starting_structure": "a calculated one from the Alexandria database"}, "ground_state": {"method": "r²SCAN", "program": "our DFT code", "energy_above_hull_meV_per_atom": 68, "magnetic_order": "none"}, "notes_on_the_results": {"notes": ["Within 1.5 eV of the Fermi level the density of states, per eV and atom and averaged over about 0.1 eV, is highest (0.34) at −1.45 eV. Within 1.5 eV of the Fermi level it is lowest (0.25) at +0.55 eV."]}, "run_times": {"this_property": ["Our DFT code, r²SCAN single point with density of states (8 atoms, 12×12×12 k-mesh, 23×23×23 k-mesh for the density of states): 1.7 min on 16 vCPUs (AMD EPYC)."]}}